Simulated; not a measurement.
{"material": "amorphous Ge₅₀Si₁₄Se₂₁Te₁₅", "nominal_atomic_percent": {"Ge": 50.0, "Se": 21.0, "Si": 14.0, "Te": 15.0}, "how_its_cells_were_made": "A learned potential (a NEP) cooled 6 melts of about 100 atoms (starting temperature 1200 K) at 0.7 K/ps, under 0.3 GPa, and another, PET-MAD, annealed them. VASP, in r²SCAN+rVV10 without spin, then relaxed each glass's atoms and volume at 0 K. The melts were cooled under a load, which was chosen to bring six trial glasses near their measured densities. So fast a quench leaves more disorder than a real glass has, and the composition may really crystallise or unmix.", "cell": "Number 4 of 6. One cell's values scatter about the glass's.", "atoms_in_the_cell": {"Ge": 50, "Se": 21, "Si": 14, "Te": 15}, "structure": {"method": "A learned potential's quench, last relaxed in r²SCAN+rVV10 by our DFT code.", "cubic_cell_side_angstrom": 13.818, "positions_angstrom": {"Ge": [[6.54, 2.93, 4.09], [12.39, 9.51, 10.59], [8.95, 2.29, 8.4], [0.6, 4.56, 3.94], [1.34, 0.81, 4.99], [2.76, 6.78, 11.13], [2.56, 8.13, 7.26], [10.2, 1.14, 10.13], [2.17, 7.5, 2.41], [0.25, 9.42, 7.36], [13.47, 9.59, 12.92], [4.31, 11.35, 1.25], [2.34, 13.79, 10.46], [13.33, 3.19, 11.08], [0.69, 3.0, 5.82], [12.45, 7.64, 0.17], [11.33, 6.2, 5.69], [4.36, 0.73, 11.95], [0.24, 3.17, 1.97], [3.23, 0.52, 0.41], [9.78, 4.33, 4.93], [4.57, 5.86, 12.56], [2.86, 5.41, 3.55], [5.03, 4.5, 2.61], [1.88, 8.47, 12.75], [12.53, 1.59, 9.33], [11.59, 0.88, 3.5], [10.51, 2.2, 1.74], [3.68, 0.03, 5.66], [9.4, 1.12, 13.7], [11.95, 4.91, 7.69], [9.77, 9.39, 4.57], [3.39, 8.98, 0.87], [7.75, 10.94, 4.63], [9.22, 12.57, 10.46], [1.23, 13.17, 1.45], [10.88, 7.61, 9.88], [10.47, 12.96, 12.66], [11.94, 4.03, 0.96], [11.12, 6.57, 12.14], [2.71, 3.68, 7.0], [6.96, 0.82, 0.22], [12.49, 2.62, 7.11], [11.56, 6.41, 2.08], [0.93, 12.0, 7.77], [13.51, 13.18, 9.71], [0.39, 11.87, 13.33], [4.95, 8.44, 4.17], [9.51, 2.78, 11.86], [11.48, 4.2, 12.33]], "Se": [[6.89, 11.77, 6.74], [10.32, 8.18, 6.56], [6.64, 8.18, 6.04], [6.2, 6.62, 2.22], [2.77, 3.34, 9.37], [0.78, 9.31, 9.73], [8.97, 1.04, 6.34], [11.45, 11.09, 4.71], [13.74, 6.07, 8.88], [3.16, 12.99, 8.14], [6.15, 10.24, 2.95], [5.21, 9.71, 9.41], [13.52, 13.27, 6.08], [6.53, 9.04, 13.05], [8.85, 8.92, 10.37], [8.38, 12.98, 3.5], [5.63, 6.03, 8.86], [4.51, 2.34, 6.18], [9.0, 6.35, 13.29], [13.72, 1.44, 12.76], [3.62, 10.02, 6.06]], "Si": [[6.41, 5.76, 11.02], [5.65, 9.89, 7.14], [4.06, 7.7, 9.22], [12.81, 13.29, 12.02], [12.98, 6.51, 3.99], [10.59, 12.54, 3.17], [5.82, 2.52, 12.82], [5.18, 7.53, 0.31], [10.8, 2.12, 5.47], [4.59, 4.04, 0.28], [1.25, 4.82, 10.3], [0.13, 0.96, 2.89], [7.75, 7.55, 11.79], [7.26, 3.54, 11.27]], "Te": [[8.73, 3.93, 2.53], [9.42, 7.95, 2.44], [2.68, 11.49, 12.04], [2.28, 3.02, 0.14], [2.42, 11.66, 3.15], [0.87, 6.28, 0.3], [9.6, 4.89, 8.79], [6.27, 12.77, 12.35], [11.0, 11.38, 0.95], [5.16, 0.61, 2.24], [7.42, 4.76, 5.84], [6.52, 2.25, 9.21], [11.41, 11.52, 9.08], [3.7, 5.96, 6.0], [0.34, 8.75, 3.77]]}}, "density": {"method": "The volume that VASP's r²SCAN+rVV10 gave after the learned potential's quench.", "known_error": "It was about 4% under the measured density in 32 chalcogenide glasses and films.", "g_per_cm3": 4.78}, "thermal_conductivity": {"method": "Calculated by the harmonic theory of Allen and Feldman, in r²SCAN+rVV10 without spin, by our plane-wave PAW DFT code. That relaxed the cell's atoms again at its volume, to 0.003 eV/Å, and found its force constants by perturbation theory, at 300 eV and Γ. They were interpolated to 4×4×4 wavevectors, with the long-ranged forces of the Born charges. A mode's diffusivity sums its couplings to the others by the heat flux, and we gave that sum's delta function a Gaussian's standard deviation of 0.48 meV, which is four spacings of the lower half of the modes. The modes have Bose–Einstein statistics, and the structure is frozen at every temperature. Anharmonicity, the long free paths of sound waves, any electrons' heat and a film's interfaces are left out.", "known_error": "It usually reads low, and it failed its check on changes. For about 35 chalcogenide glasses and films at room temperature, it gave a median of about 0.75 of the measured value, and 0.6 to 1.15 for eight in ten. Most bulk selenides read about 0.7, as did Ge₂Sb₂Te₅, the best-measured film, while one laboratory's films and two Te-rich glasses mostly read high. It followed the changes among bulk Ge–Ga–Se glasses, but among like tellurides it did worse than assuming none. Other temperatures are unchecked, and many such glasses soften or crystallise below 600 K.", "at_300_k_w_per_m_k": 0.197, "along_x_y_and_z_at_300_k_w_per_m_k": [0.2, 0.193, 0.199], "by_temperature_w_per_m_k": {"100 K": 0.172, "150 K": 0.186, "200 K": 0.192, "250 K": 0.195, "300 K": 0.197, "400 K": 0.199, "500 K": 0.2, "600 K": 0.2}}, "dielectric_response": {"method": "Perturbation theory in r²SCAN+rVV10 by our DFT code, on one shifted k-point, with the ions' part from the harmonic modes at Γ. One soft mode can dominate that part in a cell.", "known_error": "These weren't checked against measurements, and defect levels in a quenched cell's gap can inflate them. In 99 chalcogenide cells the electronic constant was a median 6% above that of a method in VASP, and the static one 9%. In this cell, the program warned that the k-points may be too few for this response.", "electronic_dielectric_constant": 13.8, "static_dielectric_constant": 18.9, "mean_born_charges_e": {"Ge": 1.0, "Se": -2.02, "Si": 1.05, "Te": -1.5}}, "run_times": ["r²SCAN+rVV10 relaxation, perturbation theory with a field and Allen–Feldman sums in our DFT code (100 atoms): 824 s on 16 vCPUs (AMD EPYC)."]}